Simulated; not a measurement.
{"formula": "BaAcMnO4", "space_group": "I4mm", "property": "plasma frequency and Fermi velocity", "method": {"name": "r²SCAN+U (U = 1.7 eV on Mn)", "program": "The DFT code and BoltzTraP2 26.3.1", "known_error": "In our tests on 28 metals, its plasma frequencies missed the measured ones by 13% in the median and were mostly too high, most of all in the magnets Fe and FeSn, at 1.7 and 2.6 times the measured."}, "notes": ["BoltzTraP2 interpolated the bands from 525 irreducible k-points. The sums over the Fermi surface are at 300 K, without spin–orbit coupling. The plasma frequency is Drude's, unscreened. All electrons are taken to have one mean free path λ, which isn't calculated. Correlations that make electrons heavier are left out.", "These figures depend on the U, and this method can leave a real Mott insulator metallic.", "These are the figures of the magnetic order that is given, and can change much with that order.", "The remaining notes are on the crystal's structure and ground state.", "r²SCAN+U can choose the wrong magnetic order, or give one to a crystal that really has none."], "caution": "The crystal's structure or ground state is in some doubt; see the notes after the results.", "values": {"plasma_frequency_eV": 1.96, "rms_fermi_velocity_1e5_m_per_s": 4.19, "resistivity_times_mean_free_path_1e-16_ohm_m2": 58.7, "lowest_plasma_frequency_eV": 0.42, "highest_plasma_frequency_eV": 2.38, "resistivity_times_mean_free_path_along_best_axis_1e-16_ohm_m2": 40.0, "resistivity_times_mean_free_path_along_worst_axis_1e-16_ohm_m2": 971, "spin_polarisation_of_current_percent": 100}, "structure": {"cell": {"a": 3.981, "c": 13.192}, "sites": [["Ba", "2a", 0, 0, 0], ["Mn", "2a", 0, 0, 0.3595], ["Ac", "2a", 0, 0, 0.7175], ["O", "2a", 0, 0, 0.1985], ["O", "2a", 0, 0, 0.5256], ["O", "4b", 0, 0.5, 0.3499]], "relaxed_in": "r²SCAN+U (U = 1.7 eV on Mn)", "starting_structure": "a calculated one from the Alexandria database"}, "ground_state": {"method": "r²SCAN+U", "program": "dft", "energy_above_hull_meV_per_atom": 12, "magnetic_order": "ferromagnetic", "kind_of_order_is_decided_in_this_method": false}, "notes_on_the_results": {"notes": ["The plasma frequency is 2.38 eV in the ab plane and 0.42 along c, with a root mean square of 1.96.", "The resistivity times λ is 40.0 × 10⁻¹⁶ Ω m² in the ab plane and 971 along c, with a harmonic mean of 58.7.", "The mean plasma frequency is 1.96 eV for the majority spin and 0.00 eV for the minority spin, which add in squares. In these sums the two spins have 0.12 and 0.00 states per eV and atom. With one relaxation time, the current's spin polarisation is 100%, in favour of the majority spin.", "The remaining notes are on the crystal's structure and ground state.", "The magnetic order is undecided, since the lowest states are too close to rank with confidence.", "The Mn ions lie on a symmetry axis and, by a rough count from the net moment, may have their d level partly filled, and no run started from a Jahn–Teller distortion that alternates from ion to ion. So r²SCAN+U could have missed a gap that needs such a distortion, or an order of the orbitals or charges.", "The crystal comes out as a metal with its U, which suits insulators: a U favours moments, and an order of charges or orbitals that would open a gap can be missed."]}, "run_times": {"this_property": ["r²SCAN+U single point with band energies, 5 runs (7 atoms, 972 k-points, spin-polarised): from 29 s (bands at 180 k-points) to 87 s (bands at 525 k-points) on 16 vCPUs, summing to 4.5 min.", "BoltzTraP2, band interpolation and Boltzmann transport, 3 runs (7 atoms, 2 bands): from 3 s (525 irreducible k-points) to 4 s (180 irreducible k-points) on 4 vCPUs (AMD EPYC), summing to 11 s.", "Together these used 73 vCPU-minutes."]}}